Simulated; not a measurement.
{"property": "hyperfine couplings of a paramagnetic defect, as ESR and ENDOR would see them", "host": "4H-SiC", "formula": "SiC", "defect": "Al on a site of Si next to vanadium (V, which isn't a vacancy) on a site of Si", "symbol": "Al_Si–V_Si", "charge": -1, "spin_S": "1/2", "lies_on": "the hexagonal site of Si and the quasi-cubic site of Si", "method": "Every coupling is calculated by DFT, and not measured, in the plane-wave PAW program VASP 6.6.1 (a patched build), with the tensors as in Szász, Hornos, Marsman and Gali (Phys. Rev. B 88, 075202). Each is under its method's name: the screened hybrid HSE06; DD-PBE0, an unscreened hybrid with a share of 1/ε∞ = 0.151 of exact exchange (with ε∞ from r²SCAN in our DFT code); the meta-GGA r²SCAN; or the GGA PBEsol. With less exact exchange a trapped carrier tends to spread further. The cell has 160 sites, on r²SCAN's lattice from our DFT code, with the Γ point alone, a cutoff of 400 eV and the PAW files Al_GW, C, Si_GW and V_pv. The starting structure and the spin came from an earlier search over sites, shapes and spins, in r²SCAN and HSE06 in our DFT code. HSE06 relaxed it at that spin, aiming at forces under 0.05 eV/Å. Each method was then made self-consistent at that one structure and spin, from HSE06's orbitals. To show the one k-point's error, which is probably smaller in the hybrids, PBEsol was also run on a 2×2×2 Monkhorst–Pack mesh. The contact term includes VASP's perturbative term for the core's polarisation at C and V, which VASP finds with a GGA's potential in every method. It leaves out the frozen core's polarisation at Al and Si. The calculation is scalar-relativistic, with no spin–orbit coupling, and so has no g shift and no orbital term. It has no vibrations either. Nuclear spins, moments and abundances are from EasySpin's table, after Stone (IAEA INDC(NDS)-0658 and 0650). For V the quadrupole moment is from Stone's later table (INDC(NDS)-0833).", "lab_check": "For transition-metal guests' own nuclei, the method missed its check against 28 measured couplings: HSE06's median error in a coupling's size was 39%, with 8 within 30%. DD-PBE0's was 39%, r²SCAN's 51% and PBEsol's 48%. Even the 16 d³ and d⁵ ions of V to Fe, which have little orbital moment, were all too small in size in HSE06, by 30 to 57%. The 5 d⁷ and d⁸ ions of Co, Ni and Cu, whose orbital term is left out, were all too large, by 15 to 216%. For nuclei other than transition-metal guests' own, the method passed its check against 73 measured couplings of 45 centres: HSE06's median error in a coupling's size was 7%, with 65 within 30%. DD-PBE0's was 7%, r²SCAN's 10% and PBEsol's 19%. HSE06's median error in 16 measured quadrupole couplings' sizes was 8%, and 58 of 71 centres had the point group of their source's model. Signs weren't checked, and many of the measured values were read from abstracts or from others' tables. Another 8 measured centres have no finished calculation.", "known_error": "In tests in HSE06 on a few centres, the largest coupling of the atom with the most spin changed by up to 7% in a cell twice as large (5 centres, in SiC, AlN, Si₃N₄ and HfO₂), by up to 3% with a higher cutoff and finer grids (9 centres), and by under 1% when relaxed further (10). In the first two of those tests, weaker couplings changed by up to 11% and 6%. All of those were at the Γ point. For five more centres in smaller cells of InGaZnO₄, In₂O₃ and ZnO, three of them at a mean-value point, the higher cutoff and finer grids changed none by over 4%. In narrower gaps the spin reaches further, and the errors are larger: for Se⁺ in Si, in PBEsol, 512 sites on a mesh changed the nearest Si's coupling by about 20%, and a weaker one by over a factor of two. Each PAW file was tested on a few small radicals or free ions, against all-electron X2C in PySCF in the same functional, with the coupling's operator by our own code. Each isotope below has VASP's error in a for the worst test with s-like spin, and for the worst with pure p or d spin, whose a comes from polarisation alone, where there was such a test. Those errors are percentages of the all-electron HSE06 value, and a positive one lies on the side away from zero. With p or d spin, much of r²SCAN's and PBEsol's difference from HSE06 in a is this error in the core's treatment, so b and the atoms' spins compare the functionals more fairly. The field gradients weren't tested in that way. Quadrupole couplings of B, Zn, Ga, Ge and In may be somewhat off. Searching 61 defects again, with three times the random moves, found a lower state at 7 of their 183 stable charges (4%).", "definitions": "Couplings are for H = S·A·I, with the state's whole spin S, and include the sign of the isotope's magnetic moment. The isotropic part a is the contact term. The axial part b is half of the dipolar principal value of largest size, so an axial tensor has a + 2b along its axis and a − b across it. At g = 2, 28.0 MHz splits a line by 1 mT. Vzz is the electric field gradient's principal value of largest size, and η is |Vxx − Vyy|/|Vzz|. In the methods other than HSE06, b and Vzz are from the principal values whose axes lie nearest to HSE06's. An atom's spin is the net spin, in electrons, of all the space that is nearer to it than to any other atom, so a vacancy's is shared among its neighbours. The parts by angular momentum are those within its PAW sphere, which misses much of a diffuse orbital and can take in some of a neighbour's. Places are in Å from the defect's middle. They and the axes are in the Cartesian frame of the primitive cell below. A small v is a vacancy.", "notes": ["Spin lies in the d shell of V. Except in high-spin d⁵ and octahedral d³, the missing orbital term can change its couplings by up to a factor of three, or even their sign.", "The quadrupole coupling of Al may be somewhat too small, through its PAW file."], "structure_in_HSE06": {"in_words": "One Al lies on a 4-fold site of Si, with 4 C at 1.97 to 2.00 Å. One V lies on a 4-fold site of Si, with 4 C at 1.92 to 1.98 Å. Those two atoms are 3.09 Å apart.", "atoms_as_element_x_y_z_spin": ["Al 0.00 -0.89 1.27 0.00", "V 0.00 0.89 -1.27 1.02", "C 0.00 1.01 0.65 -0.03", "C 1.61 -1.82 0.62 0.00", "C 1.61 -0.06 -1.90 -0.01", "C -1.62 -1.82 0.62 0.00", "C 0.00 2.77 -1.88 -0.01", "C -1.62 -0.06 -1.90 -0.01", "C 0.00 -0.88 3.26 0.00"]}, "spin_on_all_atoms_by_element": {"HSE06": {"Al": 0.0, "C": -0.08, "Si": 0.06, "V": 1.02}, "DD-PBE0": {"Al": 0.0, "C": -0.05, "Si": 0.07, "V": 0.98}, "r²SCAN": {"Al": 0.0, "C": -0.06, "Si": 0.08, "V": 0.98}, "PBEsol": {"Al": 0.0, "C": -0.01, "Si": 0.1, "V": 0.91}, "PBEsol on the mesh": {"Al": 0.0, "C": -0.01, "Si": 0.1, "V": 0.91}}, "isotopes": {"⁵¹V": {"I": "7/2", "γ/2π_MHz/T": 11.213, "Q_barn": -0.052, "natural_abundance_percent": 99.75, "tests_on_radicals": {"with pure d spin": {"all_electron_a_in_HSE06_MHz": -278, "VASP's_error_percent": {"HSE06": 1, "PBEsol": 5}}}}, "²⁷Al": {"I": "5/2", "γ/2π_MHz/T": 11.103, "Q_barn": 0.1466, "natural_abundance_percent": 100.0, "tests_on_radicals": {"with s-like spin": {"all_electron_a_in_HSE06_MHz": 640, "VASP's_error_percent": {"HSE06": -1, "r²SCAN": -5, "PBEsol": 0}}, "with pure p spin": {"all_electron_a_in_HSE06_MHz": -118, "VASP's_error_percent": {"HSE06": 4, "r²SCAN": 11, "PBEsol": -4}}, "VASP's_error_in_b_in_HSE06_percent": 0}}, "²⁹Si": {"I": "1/2", "γ/2π_MHz/T": -8.465, "natural_abundance_percent": 4.6832, "tests_on_radicals": {"with s-like spin": {"all_electron_a_in_HSE06_MHz": -416, "VASP's_error_percent": {"HSE06": 1, "r²SCAN": -5, "PBEsol": 2}}, "with pure p spin": {"all_electron_a_in_HSE06_MHz": -145, "VASP's_error_percent": {"HSE06": 3, "r²SCAN": -15, "PBEsol": 8}}, "VASP's_error_in_b_in_HSE06_percent": -1}}, "¹³C": {"I": "1/2", "γ/2π_MHz/T": 10.708, "natural_abundance_percent": 1.07, "tests_on_radicals": {"with s-like spin": {"all_electron_a_in_HSE06_MHz": 288, "VASP's_error_percent": {"HSE06": 1, "r²SCAN": 9, "PBEsol": 5}}, "with pure p spin": {"all_electron_a_in_HSE06_MHz": 83.2, "VASP's_error_percent": {"HSE06": 5, "r²SCAN": 40, "PBEsol": 19}}, "VASP's_error_in_b_in_HSE06_percent": 3}}}, "about_the_shells": "No symmetry was imposed on the runs. The approximate point group has those of the crystal's operations that keep the nearby atoms within 0.07 Å (0.2 Å in a flexible network, if its bonds match), and the main spins and their couplings within 15%, in HSE06 or on a mesh if one was run. Spins and tensors are averaged over it, since the supercell and its k-point often have less symmetry than the defect. Where they split like nuclei by more than that, the group found is too low. A shell is the nuclei of one element that lie about as far from the defect's middle and whose principal values match within about 5% of the largest, by symmetry or by chance. Its values are their mean, and its place, neighbours and axis are those of one of them. Only the defect's own atoms, those with the most spin and the most strongly coupled are given, and none that lies nearly as close to the defect's image in the next cell. The values are for one frozen structure, whose spin can be gathered on fewer atoms than ESR finds. A real centre that hops or tunnels between like distortions shows their average, and one on another of the host's sites may differ.", "approximate_point_group": "Cs", "shells": [{"nucleus": "⁵¹V", "count": 1, "role": "the defect's own and the one with the most spin in HSE06", "place_Å": "0.00 0.89 -1.27", "neighbours": "4 C at 1.92 to 1.98 Å", "spin_on_each_atom": {"HSE06": 1.019, "DD-PBE0": 0.983, "r²SCAN": 0.979, "PBEsol": 0.905, "PBEsol on the mesh": 0.909}, "spin_in_its_sphere_in_HSE06": {"s": 0.009, "p": 0.001, "d": 0.994}, "isotropic_a_MHz": {"HSE06": -64.0, "DD-PBE0": -62.1, "PBEsol": -59.4, "PBEsol on the mesh": -59.7}, "core's_part_of_a_in_HSE06_MHz": -251, "axial_b_MHz": {"HSE06": -93.6, "DD-PBE0": -90.5, "r²SCAN": -81.3, "PBEsol": -81.6, "PBEsol on the mesh": -82.4}, "principal_values_in_HSE06_MHz": [-251, 30.5, 28.8], "axis_of_b_in_HSE06": "0.00 0.82 0.57", "quadrupole_coupling_eQVzz/h_MHz": {"HSE06": -7.24, "DD-PBE0": -6.82, "r²SCAN": -6.14, "PBEsol": -5.72, "PBEsol on the mesh": -5.84}, "η_in_HSE06": 0.21}, {"nucleus": "²⁷Al", "count": 1, "role": "the defect's own", "place_Å": "0.00 -0.89 1.27", "from_the_nearest_atom_with_the_most_spin_Å": 3.09, "neighbours": "4 C at 1.97 to 2.00 Å", "spin_on_each_atom": {"HSE06": -0.003, "DD-PBE0": -0.003, "r²SCAN": -0.003, "PBEsol": -0.002, "PBEsol on the mesh": -0.002}, "spin_in_its_sphere_in_HSE06": {"p": -0.002, "d": -0.001}, "isotropic_a_MHz": {"HSE06": -1.91, "DD-PBE0": -1.89, "r²SCAN": -2.17, "PBEsol": -1.51, "PBEsol on the mesh": -2.31}, "axial_b_MHz": {"HSE06": -0.7, "DD-PBE0": -0.69, "r²SCAN": -0.82, "PBEsol": -0.68, "PBEsol on the mesh": -0.63}, "principal_values_in_HSE06_MHz": [-3.32, -1.82, -0.6], "quadrupole_coupling_eQVzz/h_MHz": {"HSE06": 2.95, "DD-PBE0": 3.1, "r²SCAN": 3.05, "PBEsol": 3.42, "PBEsol on the mesh": 3.43}, "η_in_HSE06": 0.16}, {"nucleus": "²⁹Si", "count": 2, "place_Å": "-1.54 1.80 1.28", "from_the_nearest_atom_with_the_most_spin_Å": 3.11, "neighbours": "4 C at 1.84 to 1.90 Å", "spin_on_each_atom": {"HSE06": 0.007, "DD-PBE0": 0.007, "r²SCAN": 0.009, "PBEsol": 0.009, "PBEsol on the mesh": 0.009}, "spin_in_its_sphere_in_HSE06": {"s": 0.003, "p": 0.004, "d": -0.001}, "isotropic_a_MHz": {"HSE06": -26.6, "DD-PBE0": -28.9, "r²SCAN": -32.9, "PBEsol": -34.8, "PBEsol on the mesh": -35.0}, "axial_b_MHz": {"HSE06": -1.64, "DD-PBE0": -1.66, "r²SCAN": -1.69, "PBEsol": -1.64, "PBEsol on the mesh": -1.67}, "principal_values_in_HSE06_MHz": [-29.9, -25.2, -24.8], "axis_of_b_in_HSE06": "0.71 -0.52 -0.47"}, {"nucleus": "²⁹Si", "count": 4, "place_Å": "-1.55 3.57 -1.23", "from_the_nearest_atom_with_the_most_spin_Å": 3.1, "neighbours": "4 C at 1.86 to 1.89 Å", "spin_on_each_atom": {"HSE06": 0.007, "DD-PBE0": 0.008, "r²SCAN": 0.009, "PBEsol": 0.01, "PBEsol on the mesh": 0.01}, "spin_in_its_sphere_in_HSE06": {"s": 0.003, "p": 0.004}, "isotropic_a_MHz": {"HSE06": -26.2, "DD-PBE0": -28.9, "r²SCAN": -32.7, "PBEsol": -37.4, "PBEsol on the mesh": -35.4}, "axial_b_MHz": {"HSE06": -1.56, "DD-PBE0": -1.59, "r²SCAN": -1.63, "PBEsol": -1.61, "PBEsol on the mesh": -1.6}, "principal_values_in_HSE06_MHz": [-29.3, -24.8, -24.4], "axis_of_b_in_HSE06": "0.74 -0.52 -0.42"}, {"nucleus": "¹³C", "count": 1, "place_Å": "0.00 1.01 0.65", "from_the_nearest_atom_with_the_most_spin_Å": 1.92, "neighbours": "2 Si at 1.84 Å, 1 V at 1.92 Å and 1 Al at 2.00 Å", "spin_on_each_atom": {"HSE06": -0.026, "DD-PBE0": -0.021, "r²SCAN": -0.024, "PBEsol": -0.014, "PBEsol on the mesh": -0.013}, "spin_in_its_sphere_in_HSE06": {"s": -0.004, "p": -0.025}, "isotropic_a_MHz": {"HSE06": -22.8, "DD-PBE0": -20.2, "r²SCAN": -20.3, "PBEsol": -17.5, "PBEsol on the mesh": -17.7}, "core's_part_of_a_in_HSE06_MHz": 4.72, "axial_b_MHz": {"HSE06": -2.13, "DD-PBE0": -2.15, "r²SCAN": -2.57, "PBEsol": -2.12, "PBEsol on the mesh": -2.08}, "principal_values_in_HSE06_MHz": [-27.1, -20.7, -20.7], "axis_of_b_in_HSE06": "0.00 0.91 -0.41"}, {"nucleus": "²⁹Si", "count": 2, "place_Å": "1.56 -1.80 -1.23", "from_the_nearest_atom_with_the_most_spin_Å": 3.11, "neighbours": "4 C at 1.85 to 1.90 Å", "spin_on_each_atom": {"HSE06": 0.008, "DD-PBE0": 0.009, "r²SCAN": 0.01, "PBEsol": 0.011, "PBEsol on the mesh": 0.011}, "spin_in_its_sphere_in_HSE06": {"s": 0.003, "p": 0.004}, "isotropic_a_MHz": {"HSE06": -22.7, "DD-PBE0": -24.8, "r²SCAN": -28.5, "PBEsol": -31.8, "PBEsol on the mesh": -30.3}, "axial_b_MHz": {"HSE06": -1.65, "DD-PBE0": -1.73, "r²SCAN": -1.8, "PBEsol": -1.93, "PBEsol on the mesh": -1.9}, "principal_values_in_HSE06_MHz": [-26.0, -21.2, -20.8], "axis_of_b_in_HSE06": "0.00 0.97 -0.24"}, {"nucleus": "¹³C", "count": 1, "place_Å": "0.00 2.77 -1.88", "from_the_nearest_atom_with_the_most_spin_Å": 1.98, "neighbours": "3 Si at 1.86 to 1.88 Å and 1 V at 1.98 Å", "spin_on_each_atom": {"HSE06": -0.014, "DD-PBE0": -0.008, "r²SCAN": -0.008, "PBEsol": 0.002, "PBEsol on the mesh": 0.001}, "spin_in_its_sphere_in_HSE06": {"s": -0.003, "p": -0.018}, "isotropic_a_MHz": {"HSE06": -18.7, "DD-PBE0": -16.6, "r²SCAN": -16.2, "PBEsol": -14.5, "PBEsol on the mesh": -14.3}, "core's_part_of_a_in_HSE06_MHz": 3.33, "axial_b_MHz": {"HSE06": -0.88, "DD-PBE0": -0.88, "r²SCAN": -1.08, "PBEsol": -0.99, "PBEsol on the mesh": -0.99}, "principal_values_in_HSE06_MHz": [-20.4, -18.6, -17.0]}, {"nucleus": "¹³C", "count": 2, "place_Å": "1.61 -0.06 -1.90", "from_the_nearest_atom_with_the_most_spin_Å": 1.97, "neighbours": "3 Si at 1.87 Å and 1 V at 1.97 Å", "spin_on_each_atom": {"HSE06": -0.014, "DD-PBE0": -0.008, "r²SCAN": -0.008, "PBEsol": 0.0, "PBEsol on the mesh": -0.001}, "spin_in_its_sphere_in_HSE06": {"s": -0.003, "p": -0.018}, "isotropic_a_MHz": {"HSE06": -17.8, "DD-PBE0": -15.9, "r²SCAN": -15.1, "PBEsol": -13.8, "PBEsol on the mesh": -13.9}, "core's_part_of_a_in_HSE06_MHz": 3.32, "axial_b_MHz": {"HSE06": 0.94, "DD-PBE0": 0.84, "r²SCAN": 0.83, "PBEsol": 0.81, "PBEsol on the mesh": 0.76}, "principal_values_in_HSE06_MHz": [-19.4, -18.1, -15.9], "axis_of_b_in_HSE06": "-0.07 -0.46 0.89"}], "agreement_between_methods": {"about": "Each is against HSE06. The overlap is 1 − Σ|s − s′|/Σ(|s| + |s′|) over all atoms, and is 1 where their spins are the same. The counts and the mean are over the shells above that have a principal value of 5 MHz or more in HSE06, and the mean is of the changes' sizes, in the principal value whose axis lies nearest to that of HSE06's largest.", "DD-PBE0": {"overlap_of_the_atoms'_spins": 0.97, "shells_with_the_same_sign_of_a": "7 of 7", "same_strongest_shell": true, "mean_change_in_the_largest_principal_value_percent": 8}, "r²SCAN": {"overlap_of_the_atoms'_spins": 0.96, "shells_with_the_same_sign_of_a": "7 of 7", "same_strongest_shell": true, "mean_change_in_the_largest_principal_value_percent": 18}, "PBEsol": {"overlap_of_the_atoms'_spins": 0.9, "shells_with_the_same_sign_of_a": "7 of 7", "same_strongest_shell": true, "mean_change_in_the_largest_principal_value_percent": 25}}, "host_crystal": {"space_group": "P6_3mc", "primitive_cell_Å": ["3.0779 0.0000 0.0000", "-1.5390 2.6655 0.0000", "0.0000 0.0000 10.0772"], "supercell_matrix": [[0, 4, 0], [2, -1, -1], [-5, -2, 0]], "nearest_image_Å": 12.3}, "run_times": ["a rough start in PBEsol or PBEsol+U, an HSE06 relaxation, and the couplings in HSE06 and then in the three other methods, and in PBEsol on a mesh, in VASP (160 atoms): 4,843 s on 16 vCPUs (Intel Xeon)."]}